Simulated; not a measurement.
{"formula": "La3ZnO", "space_group": "Pm-3m", "property": "relaxed structure and formation energy", "method": {"name": "r²SCAN+rVV10", "program": "dft"}, "notes": ["A learned potential took the relaxation's first steps, and DFT finished it. No distortion of lower symmetry was looked for, except any that an order of spins or orbitals brings, so the crystal may be unstable against one.", "The hull is built from a list of measured and predicted phases of these elements, in the same method. Most of those were relaxed by a learned potential and then loosely by DFT, which in a few left the potential's cell as it was.", "The states at the Fermi level are averaged over about 0.1 eV.", "The formation energy is relative to double hcp La, hcp Zn and O₂ molecules."], "structure": {"cell": {"a": 4.995}, "sites": [["La", "3c", 0, 0.5, 0.5], ["Zn", "1a", 0, 0, 0], ["O", "1b", 0.5, 0.5, 0.5]], "relaxed_in": "r²SCAN+rVV10", "before_relaxation": {"source": "a calculated one from the Alexandria database", "space_group": "Pm-3m", "cell": {"a": 5.027}, "sites": [["La", "3c", 0, 0.5, 0.5], ["Zn", "1a", 0, 0, 0], ["O", "1b", 0.5, 0.5, 0.5]]}}, "values": {"formation_energy_eV_per_atom": -1.363, "energy_above_hull_meV_per_atom": 29, "cohesive_energy_eV_per_atom": 4.81, "band_gap_eV": 0.0, "states_at_fermi_level_per_eV_per_atom": 0.64, "unenhanced_sommerfeld_coefficient_mJ_per_K2_per_mol_of_atoms": 1.5, "density_g_per_cm3": 6.64, "volume_Å3_per_atom": 24.92, "magnetic_order": "none", "dimensions_of_bonding": 3, "is_polar": false, "nearest_neighbours_Å": {"La–O": 2.5, "La–Zn": 3.53}, "neighbours": {"La": "2 O at 2.50 Å (180° apart), 8 La at 3.53 Å and 4 Zn at 3.53 Å", "Zn": "12 La at 3.53 Å [cuboctahedron]", "O": "6 La at 2.50 Å [OLa₆ octahedron]"}, "lowest_mixture_of_other_formulas": [{"formula": "La2Zn", "space_group": "I4/mmm", "share_of_atoms": 0.6, "formation_energy_eV_per_atom": -0.233, "structure_is_by_analogy": true}, {"formula": "LaO", "space_group": "Fm-3m", "share_of_atoms": 0.4, "formation_energy_eV_per_atom": -3.13, "structure_is_from": "the Materials Project"}], "energy_above_that_mixture_meV_per_atom": 29}, "notes_on_the_results": {"notes": ["Another structure of this formula, one from Alexandria in space group Imma, lies 15 meV per atom below the crystal. That structure has a formation energy of −1.378 eV per atom and 24.8 Å³ per atom, and is listed with 10 atoms in its primitive cell. On its own mesh of k-points, that structure's gap is zero in r²SCAN+rVV10.", "No lower state came from starting with parallel spins. The first, coarse run had moments, which died in the relaxation."], "on_the_method": {"known_error": "On compounds with a large volume per atom in our tests, it missed measured formation enthalpies by 0.06 eV per atom and volumes by 1.7% on average. Its competing phases and elements may have used any of our builds. Put on one zero, their energies agreed within 0.13 meV per atom in nine of ten, but about one magnetic run in fifty ended in another state."}}, "run_times": {"relaxation_and_ground_state": ["The learned potential PET-MAD, first guess at the structure, which DFT may not use (5 atoms): 16 s on 4 vCPUs (AMD EPYC).", "r²SCAN+rVV10 single point, 5 runs (5 atoms): from 5 s (256 k-points, light settings) to 11 s (686 k-points) on 4 vCPUs (AMD EPYC), summing to 41 s.", "r²SCAN+rVV10 relaxation, 2 runs (5 atoms, 500 k-points, spin-polarised, 4 steps): 9 s each on 16 vCPUs (AMD EPYC).", "r²SCAN+rVV10 single point with band energies (5 atoms, 500 k-points, bands at 100 k-points): 13 s on 4 vCPUs (AMD EPYC).", "Together these used 9.5 vCPU-minutes."]}}